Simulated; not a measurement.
{"formula": "TbFe3(BO3)4", "space_group": "R32", "property": "surface energy and band edges", "of": {"face": "(1 1 -2 3)", "terminations": ["O, with 2 O at 0.09 Å beneath it as cut", "O, with 3 O at 0.14 Å beneath it as cut"]}, "method": {"name": "r²SCAN+U (U = 2.5 eV on Fe) on a slab, with HSE06 for the band edges that are marked so", "program": "our DFT code", "known_error": "Magnets with a gap are untested, and on ten faces of other crystals ionisation energies were on average 0.8 eV too low in r²SCAN and 0.4 eV off in HSE06, and up to 1.7 and 1.1 too low. No slab in those tests had a U."}, "notes": ["The slab was started in the crystal's magnetic order, and no other was tried at the face.", "The band edges are the crystal's own, and leave out the face's states in the gap, which either side may hold.", "The moments are sizes, for each element's outermost atoms, however deep those lie. Each is within a sphere whose radius is about 0.4 of its atom's shortest bond, so a change in that bond at the face changes the value by that alone.", "The cut breaks 10.1 Fe–O (1.98 to 2.04 Å) and 3.4 Tb–O (2.35 Å) bonds per nm², for the two new faces together.", "The slab's two sides differ, so its energy and stress are their means, and any pair of numbers is in the order of the terminations.", "With a U, the d or f electrons at a face may have several states, and no other was sought.", "The band edges leave out the 4f levels of Tb, which may really lie in the gap and set the ionisation energy or the affinity.", "The slab is bare and stoichiometric. A learned potential (PET-OMat) chose its cut and starting positions, from which r²SCAN+U relaxed it, with its middle held. A reconstruction may have been missed.", "The remaining notes are on the crystal's structure and ground state.", "Tb is calculated as trivalent, with its 4f electrons held in the core, so their moment and levels are left out. Its PAW file is pslibrary's, regenerated with an added f projector that was set by agreement with VASP.", "Tb's filled 4f level can really lie above the anions' bands, and narrow the gap greatly.", "In our tests on oxides, the gap in r²SCAN with a U missed measured ones by 0.5 eV on average, and was about as often too wide as too narrow.", "r²SCAN+U can choose the wrong magnetic order, or give one to a crystal that really has none."], "values": {"mean_surface_energy_J_per_m2": 1.04, "ionisation_energy_eV": [7.01, 7.16], "electron_affinity_eV": [4.32, 4.47], "ionisation_energy_hse06_eV": [7.78, 7.96], "electron_affinity_hse06_eV": [4.01, 4.18], "filled_surface_states_above_valence_top_eV": 0.74, "empty_surface_states_below_conduction_bottom_eV": 0.53, "mean_tensile_surface_stress_averaged_over_directions_N_per_m": 1.3, "outer_atoms_move_out_from_slab_middle_A": [{"O": -0.23}, {"O": 0.09}], "moment_within_spheres_of_topmost_atoms_μB": [{"Fe": 3.78}, {"Fe": 3.78}], "their_moment_within_spheres_in_the_crystal_μB": [{"Fe": 4.04}, {"Fe": 4.04}]}, "structure": {"cell": {"a": 9.56, "c": 7.58}, "sites": [["Tb", "3a", 0, 0, 0], ["Fe", "9d", 0.4518, 0, 0], ["B", "3b", 0, 0, 0.5], ["B", "9e", 0.5504, 0, 0.5], ["O", "9e", 0.1438, 0, 0.5], ["O", "9e", 0.4069, 0, 0.5], ["O", "18f", 0.0231, 0.8133, 0.1812]], "relaxed_in": "r²SCAN+U (U = 2.5 eV on Fe)", "starting_structure": "a calculated one from the Materials Project", "slab": {"atoms": 320, "thickness_A": 17.9, "surface_cell": {"a": 12.14, "b": 15.45, "gamma": 72.6}}}, "ground_state": {"method": "r²SCAN+U", "program": "our DFT code", "energy_above_hull_meV_per_atom": 19, "magnetic_order_without_4f_moments": "antiferromagnetic"}, "notes_on_the_results": {"notes": ["Another cut of this face gives 1.02 J/m², as the mean of its two sides."]}, "run_times": {"this_property": ["The learned potential PET-OMat, first guess at the structure, which DFT may not use (40 atoms): 14 s on 4 vCPUs (AMD EPYC).", "The learned potential PET-OMat, screening and relaxations of candidate slabs, 5 runs: from 8 s (at most 96 atoms) to 15 min (at most 200 atoms, 9 faces) on 16 vCPUs, summing to 28 min.", "Our DFT code, r²SCAN+U single point, 19 runs (spin-polarised): from 43 s (80 atoms, 4 k-points, cell with vacuum) to 18 min (320 atoms, 4 k-points, cell with vacuum) on 16 vCPUs (Intel Xeon), summing to 1.7 h.", "Our DFT code, r²SCAN+U relaxation in a fixed cell, 6 runs (spin-polarised, cell with vacuum): from 3.4 min (80 atoms, 6 k-points, 7 steps) to 16 min (200 atoms, 4 k-points, 6 steps) on 16 vCPUs (Intel Xeon), summing to 51 min.", "Our DFT code, r²SCAN+U relaxation in a fixed cell, 2 runs (320 atoms, 4 k-points, spin-polarised, cell with vacuum): 12 min (6 steps) and 16 min (7 steps) on 32 vCPUs (Intel Xeon).", "Our DFT code, r²SCAN+U single point with band energies, 4 runs (spin-polarised): from 21 s (40 atoms, 3×3×3 k-mesh, bands at 1 k-point) to 56 min (320 atoms, 4 k-points, bands at 14 k-points, cell with vacuum) on 16 vCPUs (Intel Xeon), summing to 86 min.", "Our DFT code, r²SCAN+U single point with band energies (320 atoms, 4 k-points, bands at 14 k-points, spin-polarised, cell with vacuum): 35 min on 32 vCPUs (Intel Xeon).", "Our DFT code, HSE06 single point with band energies (40 atoms, 3×3×3 k-mesh, bands at 3 k-points, spin-polarised): 9.1 min on 16 vCPUs (AMD EPYC).", "Our DFT code, HSE06 single point, 4 runs (spin-polarised, cell with vacuum): from 56 min (200 atoms, 1 k-point) to 1.7 h (80 atoms, 4 k-points) on 32 vCPUs (Intel Xeon), summing to 5.0 h.", "Together these used 267 vCPU-hours.", "These runs were for 4 cuts of its faces together."]}}